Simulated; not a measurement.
{"formula": "Ca3AgSn", "space_group": "Cmcm", "property": "Mössbauer parameters", "of": {"nucleus": "119Sn"}, "method": {"name": "r²SCAN", "program": "dft", "known_error": "In our tests its isomer shifts missed 27 measured ones by 0.12 mm/s on average, and its splittings were typically a quarter off, and too large for tin(II)."}, "notes": ["The parameters are for atoms at rest. Velocities are for the γ ray of 23.87 keV. The splitting has the sign of eQVzz, for the excited level's tabulated quadrupole moment Q of −132 mb (Stone, IAEA, INDC(NDS)-0833, 2021).", "The isomer shift is against CaSnO₃ or SnO₂, from the density at the nucleus by a straight line that is fitted to the measured shifts of 27 sites. How well it ranks similar crystals hasn't been tested.", "Spin–orbit coupling is left out, which can move the gradients at and beside Sn. In our tests it moved some heavy elements' by next to nothing, and Bi's in Bi₂Se₃ by over half."], "values": {"sites": {"Sn": {"isomer_shift_mm_per_s": 1.98, "quadrupole_splitting_mm_per_s": -0.4, "Vzz_1e21_V_per_m2": 4.77, "asymmetry": 0.19, "Vzz_axis": "along b"}}}, "structure": {"cell": {"a": 5.389, "b": 20.609, "c": 5.395}, "sites": [["Ca", "4c", 0, 0.0751, 0.25], ["Ca", "4c", 0, 0.2499, 0.25], ["Ca", "4c", 0, 0.425, 0.25], ["Ag", "4c", 0, 0.6568, 0.25], ["Sn", "4c", 0, 0.8393, 0.25]], "relaxed_in": "r²SCAN", "starting_structure": "a calculated one from the Alexandria database"}, "ground_state": {"method": "r²SCAN", "program": "dft", "energy_above_hull_meV_per_atom": 113, "magnetic_order": "none"}, "notes_on_the_results": {"notes": ["By Löwdin's projections, Sn's valence shell holds 1.48 s and 3.58 p electrons, of which the p orbital along the axis of Vzz holds 1.18 electrons, and the two across it 1.20 each on average. These counts move charge from anions to cations, so they compare only between sites with like neighbours, and to about 0.03 electron. In our tests an imbalance of under 0.2 electron followed the gradient poorly. In a few test crystals an s electron was worth about +3.6 mm/s of shift, and a p electron −0.4."]}, "run_times": {"this_property": ["r²SCAN single point with electric field gradients, 2 runs (10 atoms): 13 s (672 k-points) and 23 s (1,350 k-points) on 16 vCPUs (AMD EPYC).", "r²SCAN single point (10 atoms, 320 k-points): 32 s on 4 vCPUs (AMD EPYC).", "Together these used 12 vCPU-minutes."]}}